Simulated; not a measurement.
{"formula": "Ag2AuIn", "space_group": "F-43m", "property": "plasma frequency and Fermi velocity", "method": {"name": "r²SCAN", "program": "The DFT code and BoltzTraP2 26.3.1", "known_error": "In our tests on 28 metals, its plasma frequencies missed the measured ones by 13% in the median and were mostly too high, most of all in the magnets Fe and FeSn, at 1.7 and 2.6 times the measured."}, "notes": ["BoltzTraP2 interpolated the bands from 104 irreducible k-points. The sums over the Fermi surface are at 300 K, without spin–orbit coupling. The plasma frequency is Drude's, unscreened. All electrons are taken to have one mean free path λ, which isn't calculated. Correlations that make electrons heavier are left out."], "values": {"plasma_frequency_eV": 8.38, "rms_fermi_velocity_1e5_m_per_s": 13.8, "resistivity_times_mean_free_path_1e-16_ohm_m2": 9.71}, "structure": {"cell": {"a": 6.651}, "sites": [["Ag", "4a", 0, 0, 0], ["Ag", "4c", 0.25, 0.25, 0.25], ["Au", "4b", 0.5, 0.5, 0.5], ["In", "4d", 0.75, 0.75, 0.75]], "relaxed_in": "r²SCAN", "starting_structure": "a calculated one from the Open Quantum Materials Database"}, "ground_state": {"method": "r²SCAN", "program": "dft", "energy_above_hull_meV_per_atom": 36, "magnetic_order": "none"}, "notes_on_the_results": {"notes": ["On their own k-mesh, these sums have 0.26 states per eV and atom at the Fermi level.", "The remaining notes are on the crystal's structure and ground state.", "Another structure of this formula, one from Alexandria in space group Immm, lies 8 meV per atom below the crystal."]}, "run_times": {"this_property": ["r²SCAN single point with band energies, 3 runs (4 atoms, 9×9×9 k-mesh): from 8 s (bands at 45 k-points) to 23 s (bands at 320 k-points) on 4 vCPUs (Intel Xeon), summing to 41 s.", "BoltzTraP2, band interpolation and Boltzmann transport, 2 runs (4 atoms, 3 bands): 7 s (45 irreducible k-points) and 7 s (104 irreducible k-points) on 4 vCPUs (AMD EPYC).", "Together these used 3.7 vCPU-minutes."]}}